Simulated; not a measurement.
{"formula": "Cs2TlGe2I7", "space_group": "C2/m", "property": "orbital make-up of the electronic states", "method": {"name": "r²SCAN+rVV10, with Löwdin's projections of the states", "program": "our DFT code", "known_error": "In our tests on 61 crystals, our DFT code and VASP agreed within 0.05 eV on a centre and 1 point on a share nine times in ten, but another choice of orbitals often changes a share by 10 to 60% of itself, and typically moves a centre by 0.1 eV, or by 0.3 for an early metal's d and 0.7 for a metal's p."}, "notes": ["Our DFT code projects the states on free atoms' orbitals, made orthogonal by Löwdin's method, and our own script averages over energy, so counts and shares are approximate.", "A shell's centre is the mean energy of the middle 80% of its filled states, over all its element's atoms, and its marks are the means around their 10% and 90% points. Its count includes its share of the bonds, so a formally empty shell has one too.", "Energies are from the valence-band top, and states are counted down to −17 eV. A shell may have gaps between its marks, so its centre is a mean and needn't be a level. Weight in a distant band can pull a mark far out, and the centre too.", "The shares of the highest filled and the lowest empty state are means over any states that are degenerate with them. Those within 0.3 eV can differ, since a flatter band nearby can outweigh that state.", "The rest of the states lies in shells that aren't named, such as most elements' outer s, or in no orbital, as between the atoms. Most metals' empty p shells aren't projected on, so their neighbours' counts and shares take in part of that weight.", "The empty d shell of Cs isn't projected on, so the other atoms' shares take in part of that weight.", "These states are calculated without spin–orbit coupling, which would split Cs 5p, I 5p and Tl 6p.", "The remaining notes are on the crystal's structure and ground state.", "Without spin–orbit coupling, the gap in r²SCAN+rVV10 of a halide of Tl or Pb is typically about 10% too narrow.", "With spin–orbit coupling a gap in r²SCAN+rVV10 is usually too narrow, so it needn't be nearer the real one than the gap without."], "structure": {"cell": {"a": 8.27, "b": 8.223, "c": 15.634, "beta": 104.53}, "sites": [["Cs", "4i", 0.1746, 0, 0.3572], ["Tl", "2a", 0, 0, 0], ["Ge", "4i", 0.3889, 0, 0.8036], ["I", "2b", 0, 0.5, 0], ["I", "4i", 0.3056, 0, 0.6085], ["I", "8j", 0.1639, 0.2493, 0.8178]], "relaxed_in": "r²SCAN+rVV10", "starting_structure": "a calculated one from the Alexandria database"}, "values": {"filled_shells": {"Cs 5p": {"electrons_per_atom": 6.0, "centre_eV": -8.54, "lower_mark_eV": -8.6, "upper_mark_eV": -8.5}, "Tl 6s": {"electrons_per_atom": 2.0, "centre_eV": -5.49, "lower_mark_eV": -5.7, "upper_mark_eV": -3.5}, "Tl 6p": {"electrons_per_atom": 0.7, "centre_eV": null, "lower_mark_eV": null, "upper_mark_eV": -1.7}, "Ge 4s": {"electrons_per_atom": 1.9, "centre_eV": -7.16, "lower_mark_eV": -11.2, "upper_mark_eV": -1.0}, "Ge 4p": {"electrons_per_atom": 2.0, "centre_eV": null, "lower_mark_eV": null, "upper_mark_eV": -1.9}, "I 5p": {"electrons_per_atom": 5.3, "centre_eV": -2.32, "lower_mark_eV": -4.3, "upper_mark_eV": -1.3}}, "shares_within_0.3_eV_of_the_valence_band_top_percent": {"I 5p": 60, "Ge 4s": 29, "Ge 4p": 7, "the rest": 3}, "shares_within_0.3_eV_of_the_conduction_band_bottom_percent": {"Ge 4p": 76, "I 5p": 8, "Tl 6p": 1, "Ge 4s": 1, "the rest": 14}, "shares_of_the_highest_filled_state_percent": {"I 5p": 63, "Ge 4s": 32, "Ge 4p": 2, "the rest": 2}, "shares_of_the_lowest_empty_state_percent": {"Ge 4p": 79, "I 5p": 5, "Ge 4s": 1, "the rest": 16}}, "ground_state": {"method": "r²SCAN+rVV10", "program": "our DFT code", "energy_above_hull_meV_per_atom": 50, "magnetic_order": "none"}, "notes_on_the_results": {"notes": ["Part of Tl 6p lies far down, among the s bands, which pull its lower mark down to −13.0 eV, and can pull its centre too, which comes out at −3.84 eV, so neither is given as a value.", "Part of Ge 4p lies far down, among the s bands, which pull its lower mark down to −12.5 eV, and can pull its centre too, which comes out at −4.64 eV, so neither is given as a value.", "The highest energy at which Cs 5p holds most of the states is −8.41 eV, with no empty range between that and the next filled states."]}, "run_times": {"this_property": ["Our DFT code, r²SCAN+rVV10 single point with density of states (12 atoms, 75 k-points, 400-point k-mesh for the density of states): 65 s on 16 vCPUs (Intel Xeon)."]}}